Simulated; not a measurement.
{"formula": "AgCuSe", "space_group": "Cm", "property": "relaxed structure and formation energy", "method": {"name": "r²SCAN", "program": "dft", "known_error": "On compounds other than oxides and halides in our tests, it missed measured formation enthalpies by 0.06 eV per atom and volumes by 1.6% on average. Its competing phases and elements may have used any of our builds. Put on one zero, their energies agreed within 0.13 meV per atom in nine of ten, but about one magnetic run in fifty ended in another state."}, "notes": ["A learned potential took the relaxation's first steps, and DFT finished it. No distortion of lower symmetry was looked for, except any that an order of spins or orbitals brings, so the crystal may be unstable against one.", "The hull is built from a list of measured and predicted phases of these elements, in the same method. Most of those were relaxed by a learned potential and then loosely by DFT, which in a few left the potential's cell as it was.", "In our tests the cohesive energies of 22 transition metals missed by 0.4 eV per atom on average, and a compound carries its elements' errors in proportion.", "A label such as Ag1 counts that element's sites, in the structure's order.", "The formation energy is relative to fcc Ag, fcc Cu and trigonal Se.", "r²SCAN puts Cu's and Ag's filled d levels too high, so such a compound's gap is typically 0.6 to 1.1 eV too narrow, and can close."], "caution": "Some of these results are doubtful; see the notes after them.", "values": {"formation_energy_eV_per_atom": -0.102, "energy_above_hull_meV_per_atom": 49, "cohesive_energy_eV_per_atom": 3.2, "band_gap_eV": 0.43, "gap_is_direct": false, "least_direct_gap_eV": 0.48, "density_g_per_cm3": 6.81, "volume_Å3_per_atom": 20.34, "magnetic_order": "none", "dimensions_of_bonding": 3, "is_polar": true, "nearest_neighbours_Å": {"Cu–Se": 2.28, "Ag–Se": 2.58}, "neighbours": {"Ag1": "3 Se (1 at 2.63 and 2 at 2.65 Å), 3 Cu (2 at 2.78 and 1 at 2.84 Å) and 2 Ag at 3.10 Å", "Ag2": "4 Se (1 at 2.58, 1 at 2.64 and 2 at 3.00 Å), 2 Cu at 2.78 and 2.91 Å and 2 Ag at 3.10 Å", "Cu1": "3 Se (2 at 2.42 and 1 at 2.54 Å), 3 Cu (1 at 2.61 and 2 at 2.76 Å) and 2 Ag at 2.78 and 2.84 Å", "Cu2": "2 Se at 2.28 and 2.31 Å (180° apart), 3 Cu (1 at 2.61 and 2 at 2.76 Å) and 3 Ag (2 at 2.78 and 1 at 2.91 Å)", "Se1": "2 Cu at 2.31 and 2.54 Å and 4 Ag (1 at 2.63, 1 at 2.64 and 2 at 2.65 Å)", "Se2": "3 Cu (1 at 2.28 and 2 at 2.42 Å) and 3 Ag (1 at 2.58 and 2 at 3.00 Å)"}, "lowest_mixture_of_other_formulas": [{"formula": "Cu3Se2", "space_group": "P-42_1m", "share_of_atoms": 0.556, "formation_energy_eV_per_atom": -0.191, "structure_is_from": "the Materials Project"}, {"formula": "Ag2Se", "space_group": "P2_12_12_1", "share_of_atoms": 0.333, "formation_energy_eV_per_atom": -0.132, "structure_is_from": "the Materials Project"}, {"formula": "Ag", "share_of_atoms": 0.111}], "energy_above_that_mixture_meV_per_atom": 49}, "measured": ["Measured on CuAgSe (eucairite): density 7.5 g/cm³.", "Measured on AgCuSe (eucairite, orthorhombic): density 7.887 g/cm³ (298 K, X-ray density).", "Measured on AgCuSe (eucairite (orthorhombic)): density 7.887 g/cm³ (298 K, X-ray diffraction).", "Measured on CuAgSe (Pmmn): volume 17.57 Å³/atom (diffraction)."], "structure": {"cell": {"a": 8.463, "b": 4.22, "c": 6.868, "beta": 95.75}, "sites": [["Ag", "2a", 0, 0, 0], ["Ag", "2a", 0.4371, 0, 0.6713], ["Cu", "2a", 0.2141, 0, 0.3463], ["Cu", "2a", 0.5085, 0, 0.2653], ["Se", "2a", 0.3111, 0, 0.0079], ["Se", "2a", 0.7041, 0, 0.5185]], "relaxed_in": "r²SCAN", "before_relaxation": {"source": "a calculated one from the Alexandria database", "space_group": "Cm", "cell": {"a": 8.523, "b": 4.288, "c": 6.959, "beta": 95.5}, "sites": [["Ag", "2a", 0, 0, 0], ["Ag", "2a", 0.4387, 0, 0.6689], ["Cu", "2a", 0.2147, 0, 0.3461], ["Cu", "2a", 0.5103, 0, 0.2626], ["Se", "2a", 0.314, 0, 0.0047], ["Se", "2a", 0.7054, 0, 0.5151]]}}, "notes_on_the_results": {"notes": ["With a gap as narrow as this crystal's, r²SCAN can put the wrong valley lowest, as it does in Ge.", "Through its 3 Se, Ag1 shares corners with 9 Ag (Ag–Se–Ag 72 to 127°) and 6 Cu. Through its 4 Se, Ag2 shares an edge with 1 Cu, and corners with 9 Ag (Ag–Se–Ag 72 to 118°) and 9 Cu. Through its 3 Se, Cu1 shares an edge with 1 Ag, and corners with 8 Ag and 5 Cu (Cu–Se–Cu 65 to 121°). Through its 2 Se, Cu2 shares corners with 7 Ag and 3 Cu (Cu–Se–Cu 65 to 72°).", "Another structure of this formula, one from Alexandria in space group C2/m, lies 41 meV per atom below the crystal. That structure has a formation energy of −0.142 eV per atom and 20.0 Å³ per atom, and is listed with 6 atoms in its primitive cell. On its own mesh of k-points, that structure's gap is zero in r²SCAN.", "No moments survive from a start with parallel spins.", "The band gap is indirect, from a point near k = (0.27, 0, 0.07) to a point near k = (0.09, 0, −0.02). At their nearest, the two edges' k-points lie 0.16 Å⁻¹ apart. The least direct gap lies at a point near k = (0.11, 0, −0.02). Here k is in the reciprocal axes of the conventional cell."]}, "run_times": {"relaxation_and_ground_state": ["The learned potential PET-MAD, first guess at the structure, which DFT may not use (6 atoms): 11 s on 4 vCPUs (AMD EPYC).", "r²SCAN single point, 3 runs (6 atoms): from 10 s (100 k-points, spin-polarised) to 17 s (384 k-points) on 4 vCPUs (AMD EPYC), summing to 41 s.", "r²SCAN relaxation (6 atoms, 180 k-points, 5 steps): 16 s on 4 vCPUs (AMD EPYC).", "r²SCAN single point with band energies (6 atoms, 200 k-points, bands at 288 k-points): 22 s on 16 vCPUs (Intel Xeon).", "r²SCAN single point with band energies, 4 runs (6 atoms, 200 k-points): from 9 s to 15 s (both of those: bands at 11 k-points) on 4 vCPUs (AMD EPYC), summing to 49 s.", "Together these used 14 vCPU-minutes."]}}